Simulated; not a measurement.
{"formula": "Ca6Pd5Au", "space_group": "Immm", "property": "plasma frequency and Fermi velocity", "method": {"name": "r²SCAN", "program": "The DFT code and BoltzTraP2 26.3.1", "known_error": "In our tests on 28 metals, its plasma frequencies missed the measured ones by 13% in the median and were mostly too high, most of all in the magnets Fe and FeSn, at 1.7 and 2.6 times the measured."}, "notes": ["BoltzTraP2 interpolated the bands from 2428 irreducible k-points. The sums over the Fermi surface are at 300 K, without spin–orbit coupling. The plasma frequency is Drude's, unscreened. All electrons are taken to have one mean free path λ, which isn't calculated. Correlations that make electrons heavier are left out."], "values": {"plasma_frequency_eV": 4.37, "rms_fermi_velocity_1e5_m_per_s": 7.69, "resistivity_times_mean_free_path_1e-16_ohm_m2": 21.5, "lowest_plasma_frequency_eV": 4.33, "highest_plasma_frequency_eV": 4.41, "resistivity_times_mean_free_path_along_best_axis_1e-16_ohm_m2": 20.6, "resistivity_times_mean_free_path_along_worst_axis_1e-16_ohm_m2": 22.2}, "structure": {"cell": {"a": 4.968, "b": 7.077, "c": 14.9}, "sites": [["Ca", "4g", 0, 0.2459, 0], ["Ca", "8l", 0, 0.252, 0.3313], ["Pd", "2b", 0, 0.5, 0.5], ["Pd", "4i", 0, 0, 0.1662], ["Pd", "4j", 0.5, 0, 0.3334], ["Au", "2c", 0.5, 0.5, 0]], "relaxed_in": "r²SCAN", "starting_structure": "a calculated one from the Alexandria database"}, "ground_state": {"method": "r²SCAN", "program": "dft", "energy_above_hull_meV_per_atom": 14, "magnetic_order": "none"}, "notes_on_the_results": {"notes": ["The plasma frequency is 4.41 eV along a, 4.39 along c and 4.33 along b, with a root mean square of 4.37. On their own k-mesh, these sums have 0.27 states per eV and atom at the Fermi level.", "The resistivity times λ is 20.6 × 10⁻¹⁶ Ω m² along b, 21.7 along a and 22.2 along c, with a harmonic mean of 21.5."]}, "run_times": {"this_property": ["r²SCAN single point with band energies, 11 runs (12 atoms, 200 k-points): from 16 s (bands at 65 k-points) to 48 s (bands at 980 k-points) on 16 vCPUs (AMD EPYC), summing to 5.8 min.", "BoltzTraP2, band interpolation and Boltzmann transport, 5 runs (12 atoms, 7 bands): from 10 s (162 irreducible k-points) to 52 s (2,428 irreducible k-points) on 4 vCPUs (AMD EPYC), summing to 1.8 min.", "Together these used 1.7 vCPU-hours."]}}